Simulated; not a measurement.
{"formula": "MgF2", "space_group": "Pbcn", "property": "surface energy and band edges", "of": {"face": "(1 1 0)", "termination": "F, with Mg at 0.67 Å beneath it as cut"}, "method": {"name": "r²SCAN on a slab, with HSE06 for the band edges that are marked so", "program": "dft", "known_error": "In our tests on ten faces, ionisation energies were on average 0.4 eV off in HSE06 and 0.8 in r²SCAN, and up to 1.1 and 1.7 too low (MgO), and seven faces' affinities 0.3 and 0.4 eV off on average, and up to 0.9 and 1.2; the surface energy is untested."}, "notes": ["The band edges are the crystal's own, and leave out the face's states in the gap.", "The cut breaks 11.0 Mg–F (1.96 Å) bonds per nm², for the two new faces together.", "The slab is bare and stoichiometric. A learned potential (PET-OMat) chose its cut and starting positions, from which r²SCAN relaxed it, with its middle held. A reconstruction may have been missed.", "The remaining notes are on the crystal's structure and ground state.", "The gap of a halide in r²SCAN is typically 25 to 35% too narrow, by our tests."], "caution": "Some of these results are doubtful; see the notes after them.", "structure": {"cell": {"a": 4.582, "b": 5.554, "c": 5.045}, "sites": [["Mg", "4c", 0, 0.1565, 0.25], ["F", "8d", 0.2297, 0.1151, 0.5822]], "relaxed_in": "r²SCAN", "starting_structure": "a calculated one from the Materials Cloud three-dimensional crystals database, as copied in the data set Massive Atomic Diversity", "slab": {"atoms": 60, "thickness_A": 17.7, "surface_cell": {"a": 5.04, "b": 7.2, "gamma": 90.0}}}, "values": {"surface_energy_J_per_m2": 0.82, "ionisation_energy_eV": 9.74, "electron_affinity_eV": 1.47, "ionisation_energy_hse06_eV": 10.85, "electron_affinity_hse06_eV": 1.19, "gap_at_face_eV": 7.42, "filled_surface_states_above_valence_top_eV": 0.75, "empty_surface_states_below_conduction_bottom_eV": 0.11, "tensile_surface_stress_averaged_over_directions_N_per_m": -0.1, "outer_atoms_move_out_from_slab_middle_A": {"F": -0.05}}, "ground_state": {"method": "r²SCAN", "program": "dft", "energy_above_hull_meV_per_atom": 7, "magnetic_order": "none"}, "notes_on_the_results": {"notes": ["The gap is wider than any in our tests, so the band edges may be off by more than in those.", "Another cut of this face gives 0.93 J/m².", "The remaining notes are on the crystal's structure and ground state.", "The crystal lies 7 meV per atom above another structure of this formula, one from the Materials Project in space group P4_2/mnm."]}, "run_times": {"this_property": ["The learned potential PET-OMat, first guess at the structure, which DFT may not use (12 atoms): 12 s on 4 vCPUs (Intel Xeon).", "The learned potential PET-OMat, screening and relaxations of candidate slabs, 3 runs (at most 128 atoms): from 41 s (1 face) to 6.8 min (14 faces) on 16 vCPUs (AMD EPYC), summing to 8.3 min.", "r²SCAN relaxation in a fixed cell, 2 runs (36 atoms, 12 k-points, cell with vacuum): 25 s (5 steps) and 65 s (4 steps) on 4 vCPUs.", "r²SCAN relaxation in a fixed cell, 6 runs (cell with vacuum): from 7 s (36 atoms, 16 k-points, 4 steps) to 14 s (60 atoms, 12 k-points, 4 steps) on 16 vCPUs (AMD EPYC), summing to 61 s.", "r²SCAN single point, 10 runs: from 3 s (12 atoms, 100 k-points) to 24 s (36 atoms, 12 k-points, cell with vacuum) on 4 vCPUs, summing to 99 s.", "r²SCAN single point, 5 runs (cell with vacuum): from 9 s (36 atoms, 20 k-points) to 13 s (60 atoms, 12 k-points) on 16 vCPUs (AMD EPYC), summing to 54 s.", "r²SCAN single point with band energies, 4 runs (cell with vacuum): from 15 s (48 atoms, 20 k-points, bands at 28 k-points) to 33 s (60 atoms, 12 k-points, bands at 22 k-points) on 16 vCPUs (AMD EPYC), summing to 94 s.", "r²SCAN single point with band energies (12 atoms, 54 k-points, bands at 1 k-point): 3 s on 4 vCPUs (AMD EPYC).", "HSE06 single point with band energies (12 atoms, 54 k-points, bands at 1 k-point): 8 s on 16 vCPUs (AMD EPYC).", "HSE06 single point, 4 runs (cell with vacuum): from 38 s (24 atoms, 9 k-points) to 3.3 min (36 atoms, 6 k-points) on 16 vCPUs (AMD EPYC), summing to 8.1 min.", "Together these used 5.6 vCPU-hours.", "These runs were for 4 cuts of its faces together."]}}